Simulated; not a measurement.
{"formula": "FeSb2O4", "space_group": "P4_2/mbc", "property": "relaxed structure and ground state", "method": {"name": "MS2", "program": "VASP 6.6.1", "in_general": "The crystal is relaxed with density functional theory in VASP, a plane-wave PAW code, using MS2, a meta-GGA functional, with spin. DFT starts from a learned potential's guess (PET-MAD or PET-OMat) where that lies near the starting structure, and from the starting structure too where the guess goes far. A few collinear magnetic orders are tried wherever a moment survives, and the relaxation keeps the starting symmetry unless such an order lowers it. All this is at 0 K, for perfectly ordered crystals, without zero-point energy, spin–orbit coupling, a Hubbard U or long-range dispersion forces. VASP gives the energies, forces and stresses, and our own optimiser moves the atoms and the cell, with the stress corrected for the finite cutoff. In our tests, runs on one structure settled in states up to 0.17 eV per atom apart, and volumes were up to 8% too small."}, "values": {"volume_Å3_per_atom": 13.86, "density_g_per_cm3": 6.22, "formation_energy_eV_per_atom": -1.27, "band_gap_eV": 0.0, "magnetic_order": "none"}, "structure": {"cell": {"a": 8.125, "c": 5.879}, "sites": [["Fe", "4d", 0, 0.5, 0.25], ["Sb", "8h", 0.1571, 0.156, 0], ["O", "8g", 0.1709, 0.6709, 0.25], ["O", "8h", 0.1283, 0.3996, 0]], "relaxed_in": "MS2", "starting_structure": "a measured one from the Crystallography Open Database", "before_relaxation": {"space_group": "P4_2/mbc", "cell": {"a": 8.59, "c": 5.913}, "sites": [["Fe", "4d", 0, 0.5, 0.25], ["Sb", "8h", 0.1659, 0.1764, 0], ["O", "8g", 0.1794, 0.6794, 0.25], ["O", "8h", 0.1412, 0.3982, 0]]}}, "measured": ["Measured at an unlisted temperature: a = 8.590 Å and c = 5.913 Å (Tschermaks Mineralogische und Petrographische Mitteilungen 22, 236, 1975; COD 9009583). The relaxed volume is 11.1% smaller. In the measured cell, the relaxed fractional coordinates put every atom within 0.20 Å of its measured place. One Fe atom's 6 nearest O in the measured crystal lie at a mean of 2.13 Å, and in the relaxed one the same atoms lie at a mean of 1.97 Å. One Sb atom's 3 nearest O in the measured crystal lie at a mean of 1.96 Å, and in the relaxed one the same atoms lie at a mean of 2.02 Å. Either the calculation or the measurement may be at fault, since published coordinates are often much less sure than the cell."], "notes_on_the_results": {"notes": ["Relaxed FeSb₂O₄: space group P4_2/mbc, 28 atoms in the primitive cell, 13.86 Å³ per atom, 6.22 g/cm³", "Neighbours: Fe has 6 O (2 at 1.96 and 4 at 1.98 Å) [FeO₆ octahedron, angles 84 to 97°]. Sb has 4 O (1 at 1.99, 2 at 2.03 and 1 at 2.72 Å) [SbO₃ trigonal pyramid]. O1 has 1 Fe at 1.96 Å and 2 Sb at 2.03 Å. O2 has 2 Fe at 1.98 Å and 2 Sb at 1.99 and 2.72 Å. The shortest Fe–Fe distance is 2.94 Å, Fe–Sb 3.40 Å and Sb–Sb 3.60 Å.", "Formation energy: −1.270 eV per atom, from ferromagnetic bcc Fe (space group Im-3m), rhombohedral Sb (space group R-3m) and O₂ molecules.", "Magnetism: no moments.", "This is the lowest state found from 16 collinear starts. On one structure close to the final one, rougher runs with fewer k-points give the states these energies in meV per Fe, by the share of Fe–Fe pairs that are opposed: none at 2.94 Å and all at 5.74 Å (3.5 μB on Fe), −32; all at 2.94 Å and none at 5.74 Å (3.4 μB on Fe), −15.8; all at 2.94 Å and all at 5.74 Å (3.5 μB on Fe), −7.8; parallel (3.6 μB on Fe), 0. With each relaxed and with the full k-points, this state lies 322 meV per Fe below parallel spins. The list leaves out further states, from +75 up.", "Band gap (MS2): none, or under 0.05 eV, as the valence and conduction bands touch or nearly do. The density of states at the Fermi level, averaged over about 0.1 eV, is 0.59 per eV per atom."]}, "run_times": {"this_calculation": ["The learned potential PET-OMat, first guess at the structure, which DFT may not use (28 atoms): 13 s on 4 vCPUs (AMD EPYC).", "VASP, MS2 single point, 25 runs: from 7.1 min (28 atoms, 3×3×3 k-mesh, spin-polarised, light settings) to 4.4 h (56 atoms, 24 k-points, spin-polarised, light settings) on 16 vCPUs, summing to 17 h.", "VASP, MS2 single point (28 atoms, 45 k-points, light settings): 20 min on 4 vCPUs (AMD EPYC).", "The learned potential PET-OMat, finite-difference Hessian to precondition DFT's relaxation, 7 runs (28 atoms): 9 to 12 s each on 4 vCPUs (AMD EPYC), summing to 69 s.", "VASP, MS2 relaxation, 2 runs (28 atoms, spin-polarised): 97 min (54 k-points, 8 steps) and 4.8 h (48 k-points, 10 steps) on 32 vCPUs (AMD EPYC).", "VASP, MS2 relaxation, 5 runs (28 atoms): from 34 min (24 k-points, spin-polarised, 3 steps) to 2.8 h (48 k-points, spin-polarised, 11 steps) on 16 vCPUs (AMD EPYC), summing to 8.5 h.", "VASP, MS2 single point with band energies (28 atoms, 175 k-points, bands at 60 k-points): 35 min on 16 vCPUs (AMD EPYC).", "Together these used 632 vCPU-hours."]}}